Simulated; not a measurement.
{"formula": "Ba2HfTiO6", "space_group": "P4mm", "property": "second-order optical susceptibility", "method": {"name": "r²SCAN perturbation theory to third order, for the electrons at low frequency with the ions held", "program": "The DFT code, with our own scripts for the figures over directions", "known_error": "In our tests on 17 crystals with gaps over 1.5 eV in r²SCAN, a main entry was typically 15% from the one measured with infrared light and at worst 3 times it, in NaNO₂, and small entries were far rougher."}, "notes": ["The response has local fields but no excitons, and keeps r²SCAN's own gap, which is about 2.9 eV on its k-mesh, though a mesh can miss the band edges.", "d is half of χ⁽²⁾, in Voigt's notation with x, y and z along a, b and c. Symmetry, and Kleinman's at low frequency, gives the entries that aren't listed, and all change sign in the inverted crystal.", "A powder's d is Kurtz and Perry's root mean square over orientations, which ignores phase matching. The largest d is a size, without its sign.", "Miller's ratio is the powder's d over the cube of the mean linear susceptibility.", "The values leave out spin–orbit coupling.", "The remaining notes are on the crystal's structure and ground state.", "The gap in r²SCAN is typically 20 to 30% too narrow, by our tests."], "structure": {"cell": {"a": 5.75, "c": 4.173}, "sites": [["Ba", "2c", 0.5, 0, 0], ["Hf", "1a", 0, 0, 0.4912], ["Ti", "1b", 0.5, 0.5, 0.529], ["O", "1a", 0, 0, 0.9874], ["O", "1b", 0.5, 0.5, 0.9613], ["O", "4d", 0.257, 0.257, 0.4826]], "relaxed_in": "r²SCAN", "starting_structure": "a calculated one, made by putting other elements into a structure from the Materials Project or the Crystallography Open Database and relaxing it with the learned potential PET-OMat"}, "values": {"powder_d_pm_per_V": 4.67, "largest_d_with_pump_and_harmonic_polarised_alike_pm_per_V": 5.55, "light_polarised_for_that_d": "at θ = 52° from z, at any φ", "d_pm_per_V": {"d31": -4.48, "d33": -1.78}, "refractive_indices_for_light_polarised": {"across c": 2.207, "along c": 2.136}, "miller_ratio_pm_per_V": 0.087}, "ground_state": {"method": "r²SCAN", "program": "dft", "energy_above_hull_meV_per_atom": 2, "magnetic_order": "none"}, "run_times": {"this_property": ["r²SCAN DFPT Raman tensors and χ⁽²⁾ with their ground state (10 atoms, 96 k-points, further k-points of its own for the field's response): 45 s on 16 vCPUs (AMD EPYC)."]}}